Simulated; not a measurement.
{"formula": "C11H9Cl2N3O", "space_group": "P-1", "property": "relaxed structure and formation energy", "method": {"name": "r²SCAN+rVV10", "program": "dft", "known_error": "On molecular and organic crystals with hydrogen in our tests, none with a Hubbard U, it put 14 formation energies 0.1 eV per atom below their measured enthalpies, and made volumes 5% too small, on average. Its competing phases and elements may have used any of our builds. Put on one zero, their energies agreed within 0.13 meV per atom in nine of ten, but about one magnetic run in fifty ended in another state."}, "notes": ["The hull is built from a list of measured and predicted phases of these elements, in the same method. Most of those were relaxed by a learned potential and then loosely by DFT, which in a few left the potential's cell as it was.", "The formation energy leaves out zero-point energy, which matters with so much hydrogen.", "The cohesive energy is relative to free atoms, and not to free molecules.", "An organic compound can lie far above the hull and still keep, since its bonds change only over high barriers.", "The groups are judged by their atoms' distances, and leave out bonds to metals.", "A label such as C1 counts that element's sites, in the structure's order.", "The formation energy is relative to graphite, H₂ molecules, O₂ molecules, N₂ molecules and Cl₂ molecules.", "Our list of phases has no other structure of this formula, so none was compared.", "In a crystal of molecules, the gap in r²SCAN+rVV10 was typically 35 to 45% narrower than by G₀W₀ in our tests."], "structure": {"cell": {"a": 6.926, "b": 8.815, "c": 9.681, "alpha": 73.8, "beta": 86.22, "gamma": 84.65}, "sites": [["C", "2i", 0.0436, 0.2062, 0.1138], ["C", "2i", 0.1152, 0.8419, 0.9342], ["C", "2i", 0.1251, 0.3194, 0.9941], ["C", "2i", 0.1905, 0.6673, 0.4482], ["C", "2i", 0.2032, 0.5459, 0.5752], ["C", "2i", 0.2464, 0.6349, 0.3183], ["C", "2i", 0.2566, 0.9562, 0.8581], ["C", "2i", 0.2551, 0.7631, 0.1781], ["C", "2i", 0.2752, 0.3961, 0.5686], ["C", "2i", 0.3033, 0.4021, 0.9892], ["C", "2i", 0.3277, 0.3766, 0.433], ["H", "2i", 0.0968, 0.1653, 0.2212], ["H", "2i", 0.1536, 0.5663, 0.6774], ["H", "2i", 0.2236, 0.9985, 0.7446], ["H", "2i", 0.2528, 0.0569, 0.9034], ["H", "2i", 0.2875, 0.2982, 0.6652], ["H", "2i", 0.3108, 0.5031, 0.894], ["H", "2i", 0.3095, 0.4418, 0.0859], ["H", "2i", 0.4057, 0.9035, 0.8669], ["H", "2i", 0.4317, 0.3209, 0.9855], ["O", "2i", 0.3752, 0.8598, 0.1547], ["N", "2i", 0.0235, 0.3426, 0.8786], ["N", "2i", 0.1244, 0.7567, 0.0782], ["N", "2i", 0.3135, 0.4903, 0.3117], ["Cl", "2i", 0.0979, 0.8549, 0.4505], ["Cl", "2i", 0.4166, 0.1908, 0.4177]], "relaxed_in": "r²SCAN+rVV10", "before_relaxation": {"source": "a measured one from the Crystallography Open Database", "space_group": "P-1", "cell": {"a": 7.344, "b": 8.798, "c": 9.649, "alpha": 75.55, "beta": 89.63, "gamma": 86.82}, "sites": [["C", "2i", 0.0385, 0.2076, 0.1061], ["C", "2i", 0.1167, 0.8362, 0.9409], ["C", "2i", 0.1181, 0.3135, 0.989], ["C", "2i", 0.1925, 0.6653, 0.4493], ["C", "2i", 0.1996, 0.5468, 0.5739], ["C", "2i", 0.2517, 0.633, 0.3231], ["C", "2i", 0.2566, 0.944, 0.8653], ["C", "2i", 0.263, 0.7572, 0.1853], ["C", "2i", 0.2666, 0.4004, 0.5686], ["C", "2i", 0.292, 0.3934, 0.986], ["C", "2i", 0.322, 0.3782, 0.4384], ["H", "2i", 0.0855, 0.1746, 0.1987], ["H", "2i", 0.1596, 0.5662, 0.6598], ["H", "2i", 0.2259, 0.9789, 0.7654], ["H", "2i", 0.2593, 0.0332, 0.9056], ["H", "2i", 0.2746, 0.3181, 0.6508], ["H", "2i", 0.2909, 0.4834, 0.9056], ["H", "2i", 0.3047, 0.4267, 0.0728], ["H", "2i", 0.3743, 0.889, 0.8764], ["H", "2i", 0.3926, 0.3218, 0.9777], ["O", "2i", 0.3838, 0.8463, 0.1636], ["N", "2i", 0.0156, 0.3373, 0.8734], ["N", "2i", 0.1305, 0.7559, 0.0846], ["N", "2i", 0.316, 0.4899, 0.3173], ["Cl", "2i", 0.1063, 0.8513, 0.4498], ["Cl", "2i", 0.4042, 0.1939, 0.4256]]}}, "values": {"formation_energy_eV_per_atom": -0.092, "energy_above_hull_meV_per_atom": 343, "cohesive_energy_eV_per_atom": 4.93, "band_gap_eV": 3.47, "gap_is_direct": false, "least_direct_gap_eV": 3.51, "density_g_per_cm3": 1.59, "volume_Å3_per_atom": 10.86, "magnetic_order": "none", "covalent_groups_of_non_metals_per_formula_unit": {"C11H9Cl2N3O": 1}, "dimensions_of_bonding": 0, "is_polar": false, "nearest_neighbours_Å": {"C–H": 1.08, "C–O": 1.21, "C–N": 1.32, "C–C": 1.37, "N–N": 1.38, "C–Cl": 1.72}, "neighbours": {"C1, C5 and C9": "1 H at 1.08 Å and 2 C at 1.37 to 1.43 Å (C–C–C 107 to 119°)", "C2, C3 and C6": "2 C at 1.37 to 1.51 Å and 1 N at 1.32 to 1.39 Å", "C4": "2 C at 1.39 Å (119° apart) and 1 Cl at 1.72 Å", "C7 and C10": "3 H at 1.09 Å and 1 C at 1.48 Å", "C8": "1 O at 1.21 Å, 1 N at 1.38 Å and 1 C at 1.51 Å", "C11": "1 N at 1.32 Å, 1 C at 1.39 Å (N–C–C 125°) and 1 Cl at 1.74 Å", "H1, H2, H3, H4, H5, H6, H7, H8 and H9": "1 C at 1.08 to 1.09 Å", "O": "1 C at 1.21 Å", "N1": "1 C at 1.32 Å and 1 N at 1.38 Å (C–N–N 105°)", "N2": "1 N at 1.38 Å and 2 C at 1.38 and 1.39 Å", "N3": "2 C at 1.32 and 1.33 Å (118° apart)", "Cl1 and Cl2": "1 C at 1.72 to 1.74 Å"}, "lowest_mixture_of_other_formulas": [{"formula": "NH4Cl", "space_group": "P-43m", "share_of_atoms": 0.462, "formation_energy_eV_per_atom": -0.706, "structure_is_from": "the Materials Project"}, {"formula": "C", "share_of_atoms": 0.385}, {"formula": "C3H3O3N3", "space_group": "C2/c", "share_of_atoms": 0.154, "formation_energy_eV_per_atom": -0.711, "structure_is_from": "the Materials Project"}], "energy_above_that_mixture_meV_per_atom": 343}, "measured": ["Measured at 298 K: a = 7.344 Å, b = 8.798 Å, c = 9.649 Å, α = 75.55°, β = 89.63° and γ = 86.82° (Zhuang et al., Acta Crystallographica E, 2008; COD 2218598). The relaxed volume is 6.3% smaller. In the measured cell, the relaxed fractional coordinates put every atom but H within 0.14 Å of its measured place, and every H within 0.30 Å. A measured place of H is often rough, above all where it was found with X-rays, which hardly see H and put it too near the atom that it is bonded to."], "notes_on_the_results": {"notes": ["DFT reaches this structure both by itself and after a learned potential has taken the relaxation's first steps. No distortion of lower symmetry was looked for, except any that an order of spins or orbitals brings, so the crystal may be unstable against one.", "Its volume ends 6% smaller than in the measured structure from which it began. The calculation leaves out thermal and zero-point expansion.", "The strongest bonds, judged by their lengths, form separate C₁₁H₉ON₃Cl₂ groups, and the shortest contact between those is H–H at 2.33 Å. Between atoms other than H it is C–O at 3.12 Å.", "No moments survive from a start with parallel spins.", "The band gap is indirect, from the zone-boundary point k = (0.5, 0, 0.5) to the zone-boundary point k = (0.5, 0, 0). The least direct gap lies at a point near k = (0.47, 0.08, 0.21). Here k is in the reciprocal axes of the conventional cell."]}, "run_times": {"relaxation_and_ground_state": ["The learned potential PET-MAD, first guess at the structure, which DFT may not use (52 atoms): 32 s on 4 vCPUs (AMD EPYC).", "r²SCAN+rVV10 single point, 2 runs (52 atoms, 18 k-points, spin-polarised): 14 to 24 s each on 16 vCPUs.", "r²SCAN+rVV10 relaxation, 4 runs (52 atoms): from 14 s (12 k-points, 6 steps) to 46 s (18 k-points, 15 steps) on 16 vCPUs (AMD EPYC), summing to 1.9 min.", "r²SCAN+rVV10 single point with band energies, 3 runs (52 atoms, 18 k-points): from 14 s (bands at 30 k-points) to 28 s (bands at 95 k-points) on 16 vCPUs (AMD EPYC), summing to 62 s.", "Together these used 59 vCPU-minutes."]}}